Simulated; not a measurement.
{"formula": "LaCe2AcN4", "space_group": "P2/m", "property": "orbital make-up of the electronic states", "method": {"name": "r²SCAN, with Löwdin's projections of the states", "program": "our DFT code", "known_error": "In our tests on 61 crystals, our DFT code and VASP agreed within 0.05 eV on a centre and 1 point on a share nine times in ten, but another choice of orbitals often changes a share by 10 to 60% of itself, and typically moves a centre by 0.1 eV, or by 0.3 for an early metal's d and 0.7 for a metal's p."}, "notes": ["Our DFT code projects the states on free atoms' orbitals, made orthogonal by Löwdin's method, and our own script averages over energy, so counts and shares are approximate.", "A shell's centre is the mean energy of the middle 80% of its filled states, over all its element's atoms, and its marks are the means around their 10% and 90% points. Its count includes its share of the bonds, so a formally empty shell has one too.", "What a shell has below the lowest energy that is counted, as in the 2s bands of N, O and F, is left out, so its count can be short.", "Energies are from the Fermi level, and states are counted down to −12 eV. A shell may have gaps between its marks, so its centre is a mean and needn't be a level. Weight in a distant band can pull a mark far out, and the centre too.", "Densities of states are of both spins, and are converged to about 5%, except beside narrow peaks and in dips. Those at the Fermi level are averaged over about 0.1 eV, so beside a steep edge they take in its tail.", "The rest of the states lies in shells that aren't named, such as most elements' outer s, or in no orbital, as between the atoms. Most metals' empty p shells aren't projected on, so their neighbours' counts and shares take in part of that weight.", "The d shells of La, Ce and Ac are wide enough to take in part of the neighbours' states, so their weight in the filled states and at the Fermi level can be too high.", "The f shell of La is empty in the free atom, so its count is mixed in from other states, and its weight in the filled states and at the Fermi level depends much on the projection.", "The f shell of Ac is empty in the free atom, so its count is mixed in from other states, and its weight in the filled states and at the Fermi level depends much on the projection.", "These states are calculated without spin–orbit coupling, which would split Ce 4f.", "The remaining notes are on the crystal's structure and ground state.", "r²SCAN leaves the 4f electron of trivalent Ce at the Fermi level, which can make an insulator a metal. A partly filled 4f shell has several states in r²SCAN, and a calculation can end in one that is up to 0.1 eV per atom above the lowest.", "r²SCAN can give a metal moments that are too large, or that the real one lacks, and can choose the wrong order."], "caution": "The crystal's structure or ground state is in some doubt; see the notes after the results.", "values": {"filled_shells": {"La 5d": {"electrons_per_atom": 1.5, "centre_eV": -2.41, "lower_mark_eV": -3.6, "upper_mark_eV": -0.4}, "La 4f": {"electrons_per_atom": 0.2, "centre_eV": -2.29, "lower_mark_eV": -3.3, "upper_mark_eV": -1.0}, "Ce 5d": {"electrons_per_atom": 1.6, "centre_eV": -2.68, "lower_mark_eV": -3.7, "upper_mark_eV": -1.0}, "Ce 4f": {"electrons_per_atom": 1.0, "centre_eV": -1.05, "lower_mark_eV": -2.7, "upper_mark_eV": -0.1}, "Ac 6d": {"electrons_per_atom": 1.4, "centre_eV": -2.4, "lower_mark_eV": -3.7, "upper_mark_eV": -0.4}, "Ac 5f": {"electrons_per_atom": 0.3, "centre_eV": -2.52, "lower_mark_eV": -3.6, "upper_mark_eV": -1.2}, "N 2p": {"electrons_per_atom": 3.9, "centre_eV": -2.53, "lower_mark_eV": -3.5, "upper_mark_eV": -1.6}}, "states_at_the_fermi_level_per_eV_per_atom": 0.59, "mean_states_per_eV_per_atom_in_ranges_from_the_fermi_level": {"−1.5 to 0 eV": 0.26, "−0.3 to 0 eV": 0.59, "0 to 0.3 eV": 0.6, "0 to 1.5 eV": 2.06}, "shares_at_the_fermi_level_percent": {"Ce 4f": 69, "La 5d": 9, "Ac 6d": 8, "Ce 5d": 8, "N 2p": 3, "Ac 5f": 1, "La 4f": 1, "the rest": 1}, "states_at_the_fermi_level_per_eV_per_atom_of_its_element": {"La 5d": 0.43, "La 4f": 0.041, "Ce 5d": 0.19, "Ce 4f": 1.63, "Ac 6d": 0.39, "Ac 5f": 0.043, "N 2p": 0.032}}, "structure": {"cell": {"a": 6.391, "b": 3.687, "c": 6.434, "beta": 109.33}, "sites": [["La", "1a", 0, 0, 0], ["Ce", "1f", 0, 0.5, 0.5], ["Ce", "1g", 0.5, 0, 0.5], ["Ac", "1e", 0.5, 0.5, 0], ["N", "2m", 0.2353, 0, 0.7238], ["N", "2n", 0.251, 0.5, 0.2707]], "relaxed_in": "r²SCAN", "starting_structure": "a calculated one from the Alexandria database"}, "ground_state": {"method": "r²SCAN", "program": "our DFT code", "energy_above_hull_meV_per_atom": 18, "magnetic_order": "antiferromagnetic", "kind_of_order_is_decided_in_this_method": false}, "notes_on_the_results": {"notes": ["Within 1.5 eV of the Fermi level the density of states, per eV and atom and averaged over about 0.1 eV, is highest (3.91) at +0.95 eV. It stays above half of that from +0.68 to +1.43 eV. Within 1.5 eV of the Fermi level it is lowest (0.026) at −0.95 eV.", "The remaining notes are on the crystal's structure and ground state.", "The magnetic order is undecided, since the lowest states are too close to rank with confidence."]}, "run_times": {"this_property": ["Our DFT code, r²SCAN single point with density of states (16 atoms, 180 k-points, 1,188-point k-mesh for the density of states, spin-polarised): 3.0 min on 16 vCPUs (Intel Xeon)."]}}